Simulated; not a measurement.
{"title": "A matched pair for the selective deposition of Ru: Ru(EtCp)₂, with pyrrole as the inhibitor, on TiN(100) and on Si₃N₄", "precursor": "Ru(EtCp)₂ [bis(ethylcyclopentadienyl)ruthenium]", "inhibitor": "pyrrole", "co-reactant": "H₂ [hydrogen]", "series": ["Selective deposition: Ru(EtCp)₂ [bis(ethylcyclopentadienyl)ruthenium], after each inhibitor, on two surfaces. The first is bare TiN(100), and the second is amorphous Si₃N₄ with 4.3 NH₂ and 4.3 NH per nm²"], "method": "Plane-wave PAW DFT, on periodic slabs. Learned potentials quenched any glass and proposed the poses and paths, and r²SCAN+rVV10 refined the lowest, so it gives the structures, bond lengths and charges. The other functionals' energies are single points on those structures, with hybrids only where the slab has a gap. A lower pose or path may exist, and only a few sorts of first reaction were searched. On a layer those were up to three sorts at what is left of the surface, and one attack on the inhibitor.", "known_errors": "Such calculations failed our test of whether they predict a measured selectivity. A kinetic rule, which we fixed beforehand, turned their energies into a call of growth on one surface, on the other, or with no selectivity. It was right for 22 of 50 published cases (44%), where always saying “no selectivity” is right for 25. Of the 25 selective cases it got 6 and had 3 backwards, and it called 9 of the other 25 selective. Where all the functionals agreed it was right for 19 of 38. On 24 further cases it got 11, as does that same guess. This tests the slabs, the energies and that rule together, and says nothing of any one energy's accuracy. The simpler comparisons of rates that are given here weren't tested themselves, and neither they nor the methods' agreement should be read as a forecast of whether or where a film grows. Each surface is one small, ideal patch, which is taken to stay as it is. A rate is that of the most reactive site that was found, however scarce, so a face with few such sites can seem as reactive as one with many. Steps, grain boundaries, dirt, later reactions, the precursor's decomposition in the gas and the growth of nuclei are left out, so a ratio of first steps' rates isn't a film's selectivity. This method's transition states missed our check against measurements: r²SCAN+rVV10 put 18 of 19, mostly of small molecules on silicon and metals, lower against the gas than experiments do, and was off by 0.38 eV on average (76% of their mean size, or 3.7 decades in a rate at 250 °C), and rev-vdW-DF2 by 0.30 eV (59%). A second check judged r²SCAN+rVV10's mean errors by pass marks that we fixed beforehand. Its measurements are mostly of small molecules, and its desorptions mostly of weakly bound ones, near 200 K. The 55 free-energy barriers to desorption from metals were 22% off, mostly too high, which passes, but is no better than guessing one value for all (rev-vdW-DF2 was 30% off, mostly too low, and misses). Without Au and Ag r²SCAN+rVV10's error is 32%, which would miss. The 31 on bare oxides and graphite were 18% off, which passes (rev-vdW-DF2 was 29% off, and misses). The 20 prefactors of desorption were 1.5 decades off, mostly too high, which only just passes, but is no better than guessing one value for all. The 16 free-energy barriers to a first reaction on metals were 26% off, mostly too low, which misses (rev-vdW-DF2 was 26% off, mostly too low, and misses). The 14 free-energy barriers to a layer's decomposition on metals were 51% off, mostly too high, which misses, and is no better than guessing one value for all (rev-vdW-DF2 was 50% off, and misses). The worst was four times too high, in a perfect layer that left its fragments no free site, and 3 more layers gave no value. The 10 chances that a precursor reacts at a collision were 4.2 decades off, too high in 8, which misses, and is no better than guessing one value for all (rev-vdW-DF2 was 4.0 decades off, too high in 8, and misses). About half of those references are our estimates from the dose that saturates a face, whereas the calculation is for its best site. The 12 chances that H₂ or CH₄ reacts at a collision with a metal were 1.6 decades off, too high in 12, which passes (rev-vdW-DF2 was 1.0 decades off, too high in 10, and passes). The 43 full layers' densities were 27% off, which misses. On metals the outcome was right for 42 of 43 molecules that react on heating, and 18 of 27 that leave whole, which misses. Another 5 of its slowest cases hadn't ended. No rate was checked for a precursor of Mo, Ru or Hf, on a native oxide, or for any precursor on a layer. The Si₃N₄ slab isn't in its lowest form. The values here count from the slab as it was prepared, unless they say otherwise.", "definitions": "Energies are electronic ones, in eV, with no zero-point term. A binding energy, a top and a reaction energy count from the surface and the molecule apart, and are negative where they lie lower. A reaction's top is its highest saddle, or what stands in for one, and its products may lie higher still. Its barrier is that top above the whole molecule's bound state, as it's given. No barrier was searched between that state and the gas or a path's start, so the desorption barrier is taken as the binding's size. A reaction's values are those of the site where its path was followed, and its product may lie lower at another. A table of the fastest reaction's rates takes each method's own fastest at each temperature. But on a layer each reaction's way in from the gas was followed too, and gives the top where it's the harder step. A layer's loss counts from the intact layer, with any co-reactant apart. It's that of one of the better-held molecules, so a weaker one may go sooner, and the last ones later. A method that has no value for it is given r²SCAN+rVV10's in the fates. Those and the uptakes are a freshly dosed layer's, before any co-reactant. A star marks what is bound to the surface, and ·H a molecule or ligand that has taken up a hydrogen.", "rates": {"about": "Rates are by transition-state theory, from each named method's energies on r²SCAN+rVV10's structures, with a value for each temperature. The spread is the range of the methods' logarithms. rev-vdW-DF2 and optB88-vdW are close kin, so their agreement shows little. Gases are ideal, with their translation, rigid rotation, symmetry number and spin. Calculated vibrations are r²SCAN+rVV10's harmonic ones, of the whole molecule and of the surface's light atoms that it engages. A small imaginary one counts as real, and any under 50 cm⁻¹ is raised to that. Estimated vibrations come from a rule of ours, which turns a gas's rigid motions into soft vibrations and is fitted to calculated ones, so their prefactors are only typical ones. On 919 calculated states, most of them outside that fit, it misses the free energy's thermal part by 12% on average (about 13-fold in a rate at 280 °C), and by far more with bulky ligands, so it's shifted to match a like calculated state where there is one. For a bulky precursor that is bonded or reacting on an insulator's layer, that shift instead comes from fits of ours to how tightly its structure is held, made on about 4,000 calculated states. With each face left out in turn, they miss those states' thermal part by 5% on average (about threefold in a rate at 250 °C). They're less sure in the most crowded states, and at a top that is no saddle. On a conductor's layer the same fits are used, and are less sure, since they were made on insulators. They're corrected there by half of their mean miss on the clean face, for that precursor or else for others. Every site is taken to cover 0.2 nm², to match the calculated one, to ignore its neighbours and to trap each molecule that strikes it while it's empty. Desorption follows from that by detailed balance. “At once” marks a constant over kT/h, about 10¹³ s⁻¹, where this theory fails and no spread is given. A reaction's rate is how fast an unreacted site is converted for good, if that were its only reaction. A product can fall back until its by-product leaves, or until a further step uses it up, which is assumed to take a second. Only the time that a site spends unreacted is counted, so a rate can exceed that step's. A layer's group that leaves as a molecule counts as lost only once it's in the gas. An H atom that splits off an arriving molecule on a metal is assumed not to return. The rate includes the wait for a molecule, so it can't exceed the collisions, and methods that all reach that limit may still differ on the barrier. Tunnelling, other conformers and a weakly bound molecule's free gliding are left out, so the spread isn't the whole error. These are single steps on an ideal face, and not rates of growth.", "celsius": [150, 250, 350], "pressures_Pa": {"precursor": 10, "inhibitor": 100, "co-reactant": 100}}, "surfaces": {"TiN(100)": {"is": "bare TiN(100)", "work_function_eV": {"r²SCAN+rVV10": 2.79}}, "Si₃N₄": {"is": "amorphous Si₃N₄ with 4.3 NH₂ and 4.3 NH per nm²", "note": "This is one patch of 1.2 nm² of one glass, whose sites differ from each other and from other patches'. Its top has tetrahedra that share an edge, which may be unusually reactive.", "slab's_band_edges_from_the_vacuum_eV": {"r²SCAN+rVV10": {"highest_filled": -4.53, "lowest_empty": -0.76}, "HSE06-D3(BJ)": {"highest_filled": -5.15, "lowest_empty": -0.75}}}}, "precursor_on_the_clean_surfaces": {"TiN(100)": {"doubts": ["Some of these results are doubtful; see the notes after them."], "whole_molecule": {"held_by": "no bond or hydrogen bond, going by distances", "shortest_distances_Å": {"its C to the face's Ti": 2.78}, "bader_charge_of_the_bound_molecule_e": -0.08, "binding_energy_eV": {"r²SCAN+rVV10": -1.09, "rev-vdW-DF2": -0.86, "optB88-vdW": -1.1, "spread": "0.24 eV (22%)"}, "vibrations": "calculated", "desorption": {"log10_prefactor_per_second_at_250_C": 17.9, "log10_rate_constant_per_second": {"r²SCAN+rVV10": [5.9, 8.2, 9.8], "rev-vdW-DF2": [8.6, 10.4, 11.6], "optB88-vdW": [5.8, 8.2, 9.7], "spread": [2.2, 1.9]}}}, "fastest_reaction_by_r²SCAN+rVV10_at_250_C": {"equation": "Ru(EtCp)₂ → C₁₄H₁₇Ru* + H*, by C–H scission, on the face's metal atoms", "doubts": ["Some of these results are doubtful; see the notes after them."], "sort": "scission of one of its C–H bonds on the face's metal atoms", "lengths_at_its_top_Å": {"C–H, parting": 2.07}, "bader_charge_of_the_gas's_atoms_at_its_end_e": -1.14, "reaction_energy_eV": {"r²SCAN+rVV10": -0.68, "rev-vdW-DF2": -0.2, "optB88-vdW": -0.58, "spread": "0.48 eV (71%)"}, "vibrations": "calculated", "log10_prefactor_per_second_at_250_C": 13.2, "notes_on_the_results": {"doubts": ["By r²SCAN+rVV10 at 250 °C its H could return within a second, so its rate holds only if that H is carried off.", "On its path the molecule comes near its periodic image, so the values include that contact.", "Its reaction energy is that of a lower form of the product, to which no way was calculated."]}}, "other_reactions": [{"equation": "Ru(EtCp)₂ → C₁₄H₁₇Ru* + H*, by C–H scission, with the H going to the face's N", "doubts": ["Some of these results are doubtful; see the notes after them."], "r²SCAN+rVV10": {"reaction_energy_eV": -0.38}, "notes_on_the_results": {"doubts": ["At 250 °C its product mostly falls back.", "On its path the molecule comes near its periodic image, so the values include that contact."]}}, {"equation": "Ru(EtCp)₂ → Ru(EtCp)* + EtCp*", "r²SCAN+rVV10": {"reaction_energy_eV": -1.98}}], "notes_on_the_results": {"doubts": ["The program warned of the electronic state or energy of the bound molecule (density in vacuum)."]}}, "Si₃N₄": {"doubts": ["Some of these results are doubtful; see the notes after them."], "whole_molecule": {"held_by": "no bond or hydrogen bond, going by distances", "shortest_distances_Å": {"its H to the face's Si": 2.65}, "bader_charge_of_the_bound_molecule_e": -0.01, "binding_energy_eV": {"r²SCAN+rVV10": -0.91, "rev-vdW-DF2": -0.8, "optB88-vdW": -1.08, "HSE06-D3(BJ)": -1.05, "ωB97M-V": -1.04, "spread": "0.28 eV (31%)"}, "vibrations": "calculated", "desorption": {"log10_prefactor_per_second_at_250_C": 17.6, "log10_rate_constant_per_second": {"r²SCAN+rVV10": [8.0, 9.8, 11.0], "rev-vdW-DF2": [9.3, 10.9, 12.0], "optB88-vdW": [6.0, 8.2, 9.7], "HSE06-D3(BJ)": [6.3, 8.5, 9.9], "ωB97M-V": [6.5, 8.6, 10.0], "spread": [2.7, 2.3]}}}, "fastest_reaction_by_r²SCAN+rVV10_at_250_C": {"equation": "N–H* + Ru(EtCp)₂ → N–Ru(EtCp)* + EtCpH", "doubts": ["Some of these results are doubtful; see the notes after them."], "sort": "exchange of its EtCp with the face's N–H", "lengths_at_its_top_Å": {"N–H, parting": 1.43, "H–C, forming": 1.29, "Ru–N, forming": 2.11}, "reaction_energy_with_the_by_product_in_the_gas_eV": {"r²SCAN+rVV10": 1.74, "rev-vdW-DF2": 1.67, "optB88-vdW": 1.47, "HSE06-D3(BJ)": 1.69, "ωB97M-V": 1.82, "spread": "0.35 eV (20%)"}, "desorption_barrier_of_the_by_product_eV": {"r²SCAN+rVV10": 0.66, "rev-vdW-DF2": 0.56, "optB88-vdW": 0.74, "HSE06-D3(BJ)": 0.54, "ωB97M-V": 0.48, "spread": "0.26 eV (39%)"}, "vibrations": "calculated", "log10_prefactor_per_second_at_250_C": 12.3, "notes_on_the_results": {"doubts": ["A stretch of its way has no located saddle, and a higher one may lie there.", "A path with a saddle 0.18 eV lower was passed over, for its poorer product or its other stages."]}}, "notes_on_the_results": {"doubts": ["The bound molecule comes within 2.7 Å of its periodic image, so its energy includes that contact."]}}}, "inhibitor_on_the_clean_surfaces": {"TiN(100)": {"whole_molecule": {"held_by": "no bond or hydrogen bond, going by distances", "shortest_distances_Å": {"its C to the face's Ti": 2.96}, "bader_charge_of_the_bound_molecule_e": 0.01, "binding_energy_eV": {"r²SCAN+rVV10": -0.8, "rev-vdW-DF2": -0.67, "optB88-vdW": -0.77, "spread": "0.13 eV (16%)"}, "vibrations": "calculated", "desorption": {"log10_prefactor_per_second_at_250_C": 16.1, "log10_rate_constant_per_second": {"r²SCAN+rVV10": [7.8, 9.4, 10.5], "rev-vdW-DF2": [9.4, 10.7, 11.6], "optB88-vdW": [8.1, 9.7, 10.7], "spread": [1.6, 1.3, 1.1]}}}, "fastest_reaction_by_r²SCAN+rVV10_at_250_C": {"equation": "pyrrole → NC₄H₄* + H*, by N–H scission, with the H going to the face's N", "doubts": ["Some of these results are doubtful; see the notes after them."], "sort": "scission of its N–H bond at the face's N", "lengths_at_its_top_Å": {"N–H, parting": 1.37, "H–N, forming": 1.22}, "bader_charge_of_the_gas's_atoms_at_its_end_e": -0.34, "vibrations": "calculated", "log10_prefactor_per_second_at_250_C": 12.5, "notes_on_the_results": {"doubts": ["By r²SCAN+rVV10 at 250 °C its H could return within a second, so its rate holds only if that H is carried off."]}}, "other_reactions": [{"equation": "pyrrole → C₄H₄N* + H*, by C–H scission, with the H going to the face's N", "notes_on_the_results": {"doubts": ["At 250 °C its product mostly falls back."]}}, {"equation": "pyrrole → C₄H₄N* + H*, by C–H scission, on the face's metal atoms"}]}, "Si₃N₄": {"whole_molecule": {"held_by": "1 hydrogen bond between its H and the face's N", "shortest_distances_Å": {"its H to the face's N": 2.07}, "bader_charge_of_the_bound_molecule_e": -0.03, "binding_energy_eV": {"r²SCAN+rVV10": -0.79, "rev-vdW-DF2": -0.72, "optB88-vdW": -0.82, "HSE06-D3(BJ)": -0.86, "ωB97M-V": -0.8, "spread": "0.14 eV (18%)"}, "vibrations": "calculated", "desorption": {"log10_prefactor_per_second_at_250_C": 16.2, "log10_rate_constant_per_second": {"r²SCAN+rVV10": [8.0, 9.6, 10.6], "rev-vdW-DF2": [8.8, 10.3, 11.2], "optB88-vdW": [7.7, 9.3, 10.4], "HSE06-D3(BJ)": [7.2, 8.9, 10.1], "ωB97M-V": [7.9, 9.5, 10.5], "spread": [1.6, 1.4, 1.1]}}}, "fastest_reaction_by_r²SCAN+rVV10_at_250_C": {"equation": "pyrrole → NC₄H₄* + H*, by N–H scission, opening one of the face's Si–N bonds", "doubts": ["Its top is the highest structure on the lowest way through all that DFT's search calculated, and may be no true saddle.", "Where a top has no imaginary vibration, its softest one is taken as the reaction's.", "Some of these results are doubtful; see the notes after them."], "sort": "scission of its N–H bond", "lengths_at_its_top_Å": {"N–H, parting": 2.75, "N–Si, parting": 1.87, "H–N, forming": 1.02, "N–Si, forming": 2.72}, "bader_charge_of_the_gas's_atoms_at_its_end_e": -0.45, "vibrations": "calculated", "notes_on_the_results": {"doubts": ["An approximate top stands in for its transition state, so its rate is rough. By r²SCAN+rVV10 at 250 °C its product mostly falls back, so its rate rests on the assumed further step, and would be higher if that is quicker.", "Its top has no imaginary vibration among the atoms that were moved, so it's very flat, or needs more of the face to move."]}}, "other_reactions": [{"equation": "NH₂* + pyrrole → NC₄H₄* + NH₃", "r²SCAN+rVV10": {"reaction_energy_with_the_by_product_in_the_gas_eV": -0.33}}]}}, "inhibitor_layers": {"TiN(100)": {"form": "a layer of C₄H₄N from pyrrole, held by N–Ti bonds (pyrrole → C₄H₄N* + ½ H₂)", "molecules_in_the_cell": 7, "molecules_per_nm2": 3.9, "height_Å": 4.4, "bonds_to_the_face": {"C–Ti": {"for_each_molecule": 0.4, "mean_Å": 2.6}, "N–Ti": {"for_each_molecule": 1.0, "mean_Å": 2.07}}, "share_of_the_face_hidden_from_above": 0.86, "widest_opening_from_above_Å": 1.8, "widest_opening_with_one_missing_Å": 3.9, "energy_of_adding_the_first_eV": {"r²SCAN+rVV10": -1.28, "rev-vdW-DF2": -1.03, "optB88-vdW": -1.18, "spread": "0.25 eV (20%)"}, "loss_by_H₂": {"equation": "C₄H₄N* + H₂ → pyrrole + H*", "doubts": ["Some of these results are doubtful; see the notes after them."], "reaction_energy_with_the_by_product_in_the_gas_eV": {"r²SCAN+rVV10": 1.05, "rev-vdW-DF2": 0.96, "optB88-vdW": 1.14, "spread": "0.18 eV (17%)"}, "vibrations": "calculated", "log10_rate_per_molecule_per_second": {"r²SCAN+rVV10": [-6.4, -4.5, -3.2], "rev-vdW-DF2": [-6.9, -4.9, -3.6], "optB88-vdW": [-7.0, -5.0, -3.6], "spread": [0.6, 0.5, 0.4]}, "notes_on_the_results": {"doubts": ["A path with a saddle 0.15 eV lower was passed over, for its poorer product or its other stages.", "This is of H₂'s binding. The face has rearranged under the bound molecule, in that 1 of its Ti–C bonds parted. The binding includes that, and no barrier to it was searched for."]}}}, "Si₃N₄": {"form": "a layer of C₄H₄N and H from pyrrole, held by N–Si bonds, in which each molecule has opened one of the face's own bonds (pyrrole → C₄H₄N* + H*)", "doubts": ["Some of these results are doubtful; see the notes after them."], "molecules_in_the_cell": 2, "molecules_per_nm2": 1.7, "height_Å": 3.8, "bonds_to_the_face": {"N–Si": {"for_each_molecule": 1.0, "mean_Å": 1.76}}, "share_of_the_face_hidden_from_above": 0.4, "widest_opening_from_above_Å": 6.9, "widest_opening_with_one_missing_Å": 8.5, "face's_protons_left_in_the_cell": {"N–H": 17}, "energy_of_adding_the_first_eV": {"r²SCAN+rVV10": -2.04, "rev-vdW-DF2": -1.89, "optB88-vdW": -2.06, "HSE06-D3(BJ)": -1.98, "ωB97M-V": -2.02, "spread": "0.17 eV (8%)"}, "notes_on_the_results": {"doubts": ["By r²SCAN+rVV10 this form wouldn't be taken up in 100 s at 100 Pa and then stay for a second, between 100 and 300 °C, so the layer may not form.", "The layer that we call full hides 40% of the face, not counting the face's own groups, and has an opening 6.9 Å wide. One more molecule can be added, and only our criterion on its energy stops the layer there.", "Its first molecule's energy is -2.04 eV in r²SCAN+rVV10, where the separate calculation of its reactions on the clean face gave -0.69, at another site or in another pose or cell."]}}}, "precursor_on_a_full_layer": {"Si₃N₄": "It wasn't calculated, since this layer isn't shown to stay at any of these temperatures, by any of the methods."}, "precursor_on_a_layer_with_one_molecule_missing": {"TiN(100)": "Its search failed, or found no lasting reaction though the full layer's did, so no value is given.", "Si₃N₄": "It wasn't calculated, since this layer isn't shown to stay at any of these temperatures, by any of the methods."}, "run_times": {"about": "Measured hours of all the calculations that this pair draws on, most of which other records share. A card is a GPU.", "programs": ["dft", "dft", "PET-MAD-S 1.6.0", "simple-dftd3 1.7"], "r²SCAN+rVV10": {"core_hours": 1567.83, "card_hours": 0.33}, "rev-vdW-DF2": {"core_hours": 144.46}, "optB88-vdW": {"core_hours": 146.58}, "HSE06-D3(BJ)": {"core_hours": 1.86, "card_hours": 0.09}, "ωB97M-V": {"core_hours": 4.44, "card_hours": 0.17}, "searches, and other runs": {"core_hours": 660.05, "card_hours": 0.26}}}